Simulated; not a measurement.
{"what": "Decomposition of Ru(CH2CHCH2)2(cod) in the gas", "formula": "RuC14H22", "abbreviations": {"cod": "1,5-cyclooctadiene, C8H12", "CH2CHCH2": "allyl"}, "about": "The first step by which one uncharged molecule falls into two, in the gas, which competes with atomic layer deposition. Routes of several steps, chains of radicals, reactions between molecules and those on surfaces weren't searched, and any of them can be far faster. The molecule is a precursor, a co-reactant or a possible by-product of a cycle that deposits a conductor, and may never have been made. Formulas show which atoms are joined, and no multiple bonds.", "method": {"program": "The DFT code, in Gaussian basis sets, with all electrons and scalar relativity (X2C), but for the values that are marked as in plane waves.", "search": "The learned potential OrbMol-v2 searched each species' shapes, conformers and spins. It also ranked the breaking of every bond outside a ring, and the usual eliminations, in which an atom or group moves through a ring of up to six to another that then leaves. It sought the saddles of up to six with low products. DFT followed the loss of each ligand from a metal, and what the potential found likeliest of the rest. Retro-ene steps, those that break two bonds of a ring, and most within one alkyl group weren't searched.", "structures": "The lowest few forms of each low spin, and the saddles, were relaxed in PBE0-D3(BJ), which also gave the harmonic vibrations. That used x2c-TZVPPall on C and H, and the energies' basis on other atoms.", "energies": "Single points on those structures, each with a search for lower electronic states, in x2c-TZVPPall (quadruple zeta from K on) with added diffuse functions, and with no counterpoise correction. Open shells are unrestricted, and so is a singlet where that lowers it. Each species has the spin that is lowest in ωB97M-V, which is the main method, and a saddle has the molecule's. ωB97M(2) is a double hybrid, which can fail badly for a partly filled d shell.", "CCSD(T)": "On restricted Hartree–Fock orbitals, in x2c-TZVPPall, plus MP2's change on going to x2c-QZVPPall with added diffuse functions. Hf to Hg instead have cc-pwCVTZ-PP and cc-pwCVQZ-PP, with core potentials. The valence is correlated, with any shells just under it. It isn't extrapolated to a complete basis.", "plane_waves": "Four functionals that are used on metals' surfaces are shown for comparison, and enter no rate. They are PAW single points on the same structures and spins, with 10 Å or more between periodic images, and cutoffs centred on 510 or 570 eV. RPBE has no dispersion, and optB88-vdW is close kin to rev-vdW-DF2, so their agreement shows little.", "thermal_terms": "An ideal gas of rigid rotors with unscaled harmonic vibrations, in one conformer. The entropy of modes under about 100 cm⁻¹ is damped by Grimme's formula. All the methods share these terms, and the spin–orbit shift.", "charges_and_bond_orders": "Intrinsic charges come from the DFT code's own form of intrinsic atomic orbitals, and bond orders are Wiberg–Mayer indices in similar orbitals.", "rates": "A channel with a saddle has transition-state theory's rate, with no tunnelling. One without is a rough ceiling, as no path was calculated: the equilibrium constant, times the rate at which its products would rejoin at every collision of hard spheres 5 Å across. That ceiling and kT/h cap every channel. A barrier to rejoining, a change of spin or the need to line up can make the real rate lower by powers of ten. Each is then slowed to 100 Pa of N2 by Lindemann and Hinshelwood's formula, with strong collisions and harmonic states. They're forward rates alone, and an error of 10 kJ/mol changes one 8-fold at 300 °C. The shared entropies' error can be tenfold too, and isn't in the spread."}, "check_against_measurements": "On 25 measured binding enthalpies of neutral ligands (mostly CO on transition metals, and amines and ethers on group 13), ωB97M-V is off by a mean of 13 kJ/mol (12%), and misses the marks that were set beforehand. A check on 9 measured activation energies (of β-hydride elimination from alkyls of B, Al and Ga, and of the decay of SiH4, Si2H6 and GeH4) missed its marks, as only 5 gave a saddle in PBE0. With ωB97M-V added for such saddles, 9 of the same cases give one, and ωB97M-V is off by a mean of 10 kJ/mol (6.3%), and most on Si2H6, whose saddle lies under its products. Its changes between like molecules are 83% off, and too few are clear for a verdict. On 30 measured transition metals' bond enthalpies (nearly all to F, Cl or methyl, and none of them to Zr or Hf), ωB97M-V is off by a mean of 18 kJ/mol (4.8%), and passes the marks that were set beforehand. Those had too few cases like this molecule's fastest channel to check it. Against 5 measured rates of silanes' and aluminium alkyls' eliminations at high pressure, the rates were off by a mean factor of 18.1 in ωB97M-V, 19.8 in PBE0-D3(BJ) and 86.0 in r²SCAN-D4. As free-energy barriers, in ωB97M-V, 8 differences between them of over 0.2 eV (0.68 on average) were 29% off, and 100% had the right sign. So ωB97M-V missed our pass mark (tenfold, with differences under 50% off and 85% right in sign). No transition metal's rate was checked, nor the slowing at low pressure.", "searched": {"starts_of_the_molecule": 50, "channels_ranked_by_the_learned_potential": 12, "saddles_sought": 6, "saddles_that_it_found": 6}, "doubts": ["A cyclic diene can pass its hydrogens to the metal and on to another ligand, or lose them as H2, in several steps, which the total lacks.", "Some of these results are doubtful; see the notes after them."], "channels": [{"reaction": "Ru(CH2CHCH2)2(cod) → Ru(CH2CHCH2)2 + cod", "how": "a ligand leaves the metal", "products_less_the_molecule": {"enthalpy_at_298_K_kJ_per_mol": {"ωB97M-V": 230.5, "PBE0-D3(BJ)": 232.4, "r²SCAN-D4": 240.1, "ωB97M(2)": 277.6, "CCSD(T)": 259.2}, "agreement": "They agree on its sign, and span 47 kJ/mol, or 20% of ωB97M-V's.", "the_same_in_plane_waves": {"rev-vdW-DF2": 242.4, "r²SCAN+rVV10": 251.8, "optB88-vdW": 235.9, "RPBE": 122.1}, "spin–orbit_shift_within_those_kJ_per_mol (self-consistent two-component PBE0's)": -0.4, "PBE0-D3(BJ)_entropy_at_298_K_and_1_bar_J_per_mol_K": 236}, "ceiling_on_the_forward_rate_at_300_°C": {"log10_per_s_in_100_Pa_of_N2": {"ωB97M-V": 0.8, "PBE0-D3(BJ)": 0.6, "r²SCAN-D4": -0.1, "ωB97M(2)": -3.5, "CCSD(T)": -1.8}, "in_ωB97M-V": {"at_high_pressure": {"log10_per_s": 0.8, "Arrhenius_energy_kJ_per_mol": 225, "log10_of_the_prefactor_per_s": 21.3}, "log10_of_the_share_of_10_Pa_of_this_reactant_that_this_step_alone_would_split_at_equilibrium": -2.4}}}, {"reaction": "Ru(CH2CHCH2)2(cod) → RuH(CH2CHCH2)(cod) + CH2CCH2", "how": "H moves from C to Ru, in a form in which a ligand has partly or wholly let go of the metal", "products_less_the_molecule": {"enthalpy_at_298_K_kJ_per_mol": {"ωB97M-V": 226.5, "PBE0-D3(BJ)": 229.3, "r²SCAN-D4": 219.7, "ωB97M(2)": 260.7, "CCSD(T)": 243.8}, "agreement": "They agree on its sign, and span 41 kJ/mol, or 18% of ωB97M-V's.", "the_same_in_plane_waves": {"rev-vdW-DF2": 218.5, "r²SCAN+rVV10": 228.2, "optB88-vdW": 215.0, "RPBE": 135.3}, "spin–orbit_shift_within_those_kJ_per_mol (self-consistent two-component PBE0's)": -0.1, "PBE0-D3(BJ)_entropy_at_298_K_and_1_bar_J_per_mol_K": 211}, "saddle": {"notes": "It's the lowest of 32 tries with the learned potential, refined in ωB97M-V. Only the potential's own saddle, which lies close by, was followed downhill to both sides. At the saddle these bonds of the molecule are already open: Ru–C (3.26 Å). So it may join an isomer of the molecule to a complex of the products. The opening's own barrier wasn't calculated, which makes the rate a ceiling for this route, and another molecule's saddle may be of another kind. PBE0-D3(BJ) gave no saddle, so for this barrier the molecule's structure and vibrations are ωB97M-V's too. In ωB97M-V's enthalpy it lies below the separate products.", "over_the_molecule": {"enthalpy_at_298_K_kJ_per_mol": {"ωB97M-V": 137.2, "PBE0-D3(BJ)": 136.6, "r²SCAN-D4": 132.9, "ωB97M(2)": 147.5, "CCSD(T)": 141.4}, "agreement": "They agree on its sign, and span 15 kJ/mol, or 11% of ωB97M-V's.", "the_same_in_plane_waves": {"rev-vdW-DF2": 128.0, "r²SCAN+rVV10": 135.6, "optB88-vdW": 128.5, "RPBE": 117.2}, "ωB97M-V_entropy_at_298_K_and_1_bar_J_per_mol_K": 17}, "in_ωB97M-V": {"imaginary_wavenumber_cm⁻¹": 338, "breaking": [{"bond": "C–H", "length_Å": 1.714, "PBE0_order": 0.24}, {"bond": "Ru–C", "length_Å": 2.134, "PBE0_order": 0.4}], "forming": [{"bond": "Ru–H", "length_Å": 1.585, "PBE0_order": 0.57}], "atoms_Å": "Ru 0.000 0.000 0.000; C -1.025 -1.900 0.412; H -0.414 -2.783 0.279; H -1.579 -1.853 1.342; C -1.559 -1.274 -0.709; H -0.550 -0.123 -1.481; C -2.524 -1.283 -1.607; H -2.617 -0.521 -2.367; H -3.261 -2.077 -1.595; C -0.027 2.227 -0.358; H 0.158 2.595 -1.359; H 0.565 2.697 0.414; C -1.309 1.731 -0.059; H -2.045 1.650 -0.849; C -1.537 1.057 1.157; H -1.065 1.409 2.066; H -2.499 0.578 1.296; C 1.518 0.630 1.618; H 1.062 1.483 2.102; C 1.044 -0.614 1.961; H 0.235 -0.665 2.680; C 1.805 -1.898 1.741; H 2.612 -1.969 2.480; H 1.133 -2.729 1.950; C 2.377 -2.043 0.322; H 3.412 -1.698 0.293; H 2.419 -3.102 0.067; C 1.585 -1.312 -0.755; H 1.131 -1.951 -1.505; C 1.873 -0.002 -1.150; H 1.645 0.269 -2.174; C 2.924 0.874 -0.507; H 3.919 0.587 -0.869; H 2.757 1.895 -0.850; C 2.898 0.854 1.028; H 3.572 0.087 1.411; H 3.287 1.802 1.402"}}, "ceiling_on_the_forward_rate_at_300_°C": {"log10_per_s_in_100_Pa_of_N2": {"ωB97M-V": 0.1, "PBE0-D3(BJ)": -0.2, "r²SCAN-D4": 0.7, "ωB97M(2)": -3.0, "CCSD(T)": -1.5}, "in_ωB97M-V": {"at_high_pressure": {"log10_per_s": 0.1, "Arrhenius_energy_kJ_per_mol": 223, "log10_of_the_prefactor_per_s": 20.4}, "log10_of_the_share_of_10_Pa_of_this_reactant_that_this_step_alone_would_split_at_equilibrium": -2.8}}}, {"reaction": "Ru(CH2CHCH2)2(cod) → Ru(CH2CHCH2)(cod) + CH2CHCH2", "how": "a ligand leaves the metal", "products_less_the_molecule": {"enthalpy_at_298_K_kJ_per_mol": {"ωB97M-V": 246.6, "PBE0-D3(BJ)": 229.1, "r²SCAN-D4": 221.2, "ωB97M(2)": 296.2, "CCSD(T)": 273.5}, "agreement": "They agree on its sign, and span 75 kJ/mol, or 30% of ωB97M-V's.", "the_same_in_plane_waves": {"rev-vdW-DF2": 254.5, "r²SCAN+rVV10": 228.5, "optB88-vdW": 245.5, "RPBE": 150.7}, "spin–orbit_shift_within_those_kJ_per_mol (self-consistent two-component PBE0's)": -0.3, "PBE0-D3(BJ)_entropy_at_298_K_and_1_bar_J_per_mol_K": 231}, "ceiling_on_the_forward_rate_at_300_°C": {"log10_per_s_in_100_Pa_of_N2": {"ωB97M-V": -0.7, "PBE0-D3(BJ)": 0.9, "r²SCAN-D4": 1.6, "ωB97M(2)": -5.2, "CCSD(T)": -3.2}, "in_ωB97M-V": {"at_high_pressure": {"log10_per_s": -0.7, "Arrhenius_energy_kJ_per_mol": 243, "log10_of_the_prefactor_per_s": 21.4}, "log10_of_the_share_of_10_Pa_of_this_reactant_that_this_step_alone_would_split_at_equilibrium": -3.2}}}, {"reaction": "Ru(CH2CHCH2)2(cod) → Ru(cod) + CH2CHCH2CH2CHCH2", "how": "C and C join and leave the same Ru", "products_less_the_molecule": {"enthalpy_at_298_K_kJ_per_mol": {"ωB97M-V": 273.8, "PBE0-D3(BJ)": 265.4, "r²SCAN-D4": 291.0, "ωB97M(2)": 324.5, "CCSD(T)": 297.7}, "agreement": "They agree on its sign, and span 59 kJ/mol, or 22% of ωB97M-V's.", "the_same_in_plane_waves": {"rev-vdW-DF2": 285.2, "r²SCAN+rVV10": 302.9, "optB88-vdW": 280.4, "RPBE": 168.5}, "spin–orbit_shift_within_those_kJ_per_mol (self-consistent two-component PBE0's)": -0.3, "PBE0-D3(BJ)_entropy_at_298_K_and_1_bar_J_per_mol_K": 235}, "saddle": {"notes": "It's the lowest of 24 tries with the learned potential, refined in PBE0-D3(BJ). It was followed downhill to both sides in PBE0-D3(BJ). In ωB97M-V's enthalpy it lies below the separate products.", "over_the_molecule": {"enthalpy_at_298_K_kJ_per_mol": {"ωB97M-V": 243.6, "PBE0-D3(BJ)": 238.8, "r²SCAN-D4": 242.7, "ωB97M(2)": 249.3, "CCSD(T)": 245.5}, "agreement": "They agree on its sign, and span 10 kJ/mol, or 4% of ωB97M-V's.", "the_same_in_plane_waves": {"rev-vdW-DF2": 232.9, "r²SCAN+rVV10": 243.8, "optB88-vdW": 232.4, "RPBE": 225.7}, "spin–orbit_shift_within_those_kJ_per_mol (self-consistent two-component PBE0's)": -0.1, "PBE0-D3(BJ)_entropy_at_298_K_and_1_bar_J_per_mol_K": 10}, "in_PBE0-D3(BJ)": {"imaginary_wavenumber_cm⁻¹": 427, "breaking": [{"bond": "Ru–C", "length_Å": 2.412, "PBE0_order": 0.21}, {"bond": "Ru–C", "length_Å": 2.321, "PBE0_order": 0.31}], "forming": [{"bond": "C–C", "length_Å": 2.072, "PBE0_order": 0.51}], "atoms_Å": "Ru 0.000 0.000 0.000; C -2.369 -0.319 0.324; H -2.547 -0.889 1.232; H -3.189 0.341 0.067; C -1.715 -0.981 -0.763; H -2.064 -0.891 -1.784; C -0.772 -1.944 -0.268; H -0.304 -2.630 -0.963; H -1.010 -2.422 0.683; C 0.112 2.551 -0.256; H 0.318 2.974 -1.231; H 0.847 2.704 0.517; C -1.109 2.029 0.007; H -1.852 2.054 -0.784; C -1.469 1.315 1.225; H -0.773 1.388 2.056; H -2.477 1.471 1.589; C 1.635 0.521 1.399; H 1.266 1.232 2.135; C 1.217 -0.810 1.562; H 0.583 -1.033 2.418; C 2.018 -1.990 1.068; H 2.894 -2.154 1.709; H 1.398 -2.883 1.169; C 2.454 -1.850 -0.396; H 3.463 -1.434 -0.456; H 2.517 -2.841 -0.848; C 1.516 -0.994 -1.222; H 0.996 -1.505 -2.024; C 1.674 0.378 -1.386; H 1.251 0.814 -2.286; C 2.809 1.149 -0.766; H 3.742 0.885 -1.281; H 2.656 2.213 -0.957; C 2.943 0.909 0.744; H 3.695 0.139 0.936; H 3.331 1.814 1.217"}}, "forward_rate_at_300_°C": {"log10_per_s_in_100_Pa_of_N2": {"ωB97M-V": -8.8, "PBE0-D3(BJ)": -8.3, "r²SCAN-D4": -8.7, "ωB97M(2)": -9.3, "CCSD(T)": -8.9}, "in_ωB97M-V": {"at_high_pressure": {"log10_per_s": -8.8, "Arrhenius_energy_kJ_per_mol": 245, "log10_of_the_prefactor_per_s": 13.6}, "log10_of_the_share_of_10_Pa_of_this_reactant_that_this_step_alone_would_split_at_equilibrium": -4.5}}}, {"reaction": "Ru(CH2CHCH2)2(cod) → Ru(cyclo[CH2CH2CHCHCH2CHCHCH])(CH2CHCH2) + CH3CHCH2", "how": "H moves from C to C through a ring of 5 atoms, and the bond between that C and Ru breaks", "products_less_the_molecule": {"enthalpy_at_298_K_kJ_per_mol": {"ωB97M-V": 120.2, "PBE0-D3(BJ)": 120.9, "r²SCAN-D4": 127.4, "ωB97M(2)": 143.5, "CCSD(T)": 134.4}, "agreement": "They agree on its sign, and span 23 kJ/mol, or 19% of ωB97M-V's.", "the_same_in_plane_waves": {"rev-vdW-DF2": 124.4, "r²SCAN+rVV10": 134.2, "optB88-vdW": 123.1, "RPBE": 38.7}, "spin–orbit_shift_within_those_kJ_per_mol (self-consistent two-component PBE0's)": -0.2, "PBE0-D3(BJ)_entropy_at_298_K_and_1_bar_J_per_mol_K": 221}, "saddle": {"notes": "It's the lowest of 24 tries with the learned potential, refined in PBE0-D3(BJ). It was followed downhill to both sides in PBE0-D3(BJ).", "over_the_molecule": {"enthalpy_at_298_K_kJ_per_mol": {"ωB97M-V": 256.2, "PBE0-D3(BJ)": 240.3, "r²SCAN-D4": 239.8, "ωB97M(2)": 263.8, "CCSD(T)": 263.3}, "agreement": "They agree on its sign, and span 24 kJ/mol, or 9% of ωB97M-V's.", "the_same_in_plane_waves": {"rev-vdW-DF2": 231.8, "r²SCAN+rVV10": 241.1, "optB88-vdW": 236.9, "RPBE": 228.5}, "spin–orbit_shift_within_those_kJ_per_mol (self-consistent two-component PBE0's)": -0.2, "PBE0-D3(BJ)_entropy_at_298_K_and_1_bar_J_per_mol_K": 8}, "in_PBE0-D3(BJ)": {"imaginary_wavenumber_cm⁻¹": 1699, "breaking": [{"bond": "C–H", "length_Å": 1.473, "PBE0_order": 0.3}, {"bond": "Ru–C", "length_Å": 2.251, "PBE0_order": 0.31}], "forming": [{"bond": "C–H", "length_Å": 1.608, "PBE0_order": 0.3}], "atoms_Å": "Ru 0.000 0.000 0.000; C -1.128 -1.845 0.422; H -0.525 -2.674 0.071; H -1.566 -1.979 1.405; C -1.802 -1.028 -0.504; H -2.690 -0.487 -0.191; C -1.171 -0.685 -1.717; H -1.652 0.050 -2.354; H -0.582 -1.421 -2.250; C 0.281 2.094 -0.776; H 0.268 2.352 -1.832; H 0.935 2.744 -0.197; C -1.019 1.799 -0.212; H -1.867 1.760 -0.888; C -1.197 1.427 1.133; H -0.592 1.855 1.923; H -2.196 1.141 1.445; C 1.651 0.652 1.342; H 1.320 1.581 1.792; C 1.085 -0.509 1.861; H 0.384 -0.397 2.681; C 1.722 -1.863 1.747; H 2.495 -1.966 2.520; H 0.968 -2.618 1.975; C 2.321 -2.127 0.362; H 3.383 -1.874 0.360; H 2.286 -3.201 0.167; C 1.632 -1.413 -0.799; H 1.156 -2.099 -1.491; C 2.297 -0.348 -1.450; H 2.155 -0.248 -2.525; C 2.955 0.710 -0.826; H 3.532 1.400 -1.428; H 1.536 1.098 -0.907; C 3.025 0.781 0.676; H 3.700 0.035 1.101; H 3.441 1.750 0.957"}}, "forward_rate_at_300_°C": {"log10_per_s_in_100_Pa_of_N2": {"ωB97M-V": -9.8, "PBE0-D3(BJ)": -8.4, "r²SCAN-D4": -8.4, "ωB97M(2)": -10.5, "CCSD(T)": -10.5}, "in_ωB97M-V": {"at_high_pressure": {"log10_per_s": -9.8, "Arrhenius_energy_kJ_per_mol": 262, "log10_of_the_prefactor_per_s": 14.0}, "log10_of_the_share_of_10_Pa_of_this_reactant_that_this_step_alone_would_split_at_equilibrium": 0.0}}}], "these_channels_together": {"conditions": "10 Pa of the vapour in 100 Pa of N2. In ωB97M-V at 300 °C the fastest is Ru(CH2CHCH2)2(cod) → Ru(CH2CHCH2)2 + cod, which has only a ceiling. It's for single molecules, with no oligomer counted.", "fastest_of_them_at_300_°C": {"ωB97M-V": "Ru(CH2CHCH2)2(cod) → Ru(CH2CHCH2)2 + cod", "PBE0-D3(BJ)": "Ru(CH2CHCH2)2(cod) → Ru(CH2CHCH2)(cod) + CH2CHCH2", "r²SCAN-D4": "Ru(CH2CHCH2)2(cod) → Ru(CH2CHCH2)(cod) + CH2CHCH2", "ωB97M(2)": "Ru(CH2CHCH2)2(cod) → RuH(CH2CHCH2)(cod) + CH2CCH2", "CCSD(T)": "Ru(CH2CHCH2)2(cod) → RuH(CH2CHCH2)(cod) + CH2CCH2"}, "log10_of_the_ceiling_on_the_forward_rate_per_s": {"100 °C": {"ωB97M-V": -10.2, "PBE0-D3(BJ)": -10.0, "r²SCAN-D4": -9.0, "ωB97M(2)": -15.6, "CCSD(T)": -13.2}, "200 °C": {"ωB97M-V": -3.5, "PBE0-D3(BJ)": -3.3, "r²SCAN-D4": -2.5, "ωB97M(2)": -7.9, "CCSD(T)": -6.0}, "300 °C": {"ωB97M-V": 0.9, "PBE0-D3(BJ)": 1.1, "r²SCAN-D4": 1.7, "ωB97M(2)": -2.9, "CCSD(T)": -1.3}, "400 °C": {"ωB97M-V": 3.9, "PBE0-D3(BJ)": 4.2, "r²SCAN-D4": 4.6, "ωB97M(2)": 0.6, "CCSD(T)": 2.0}}, "spread_across_methods_in_powers_of_ten": {"100 °C": 6.6, "200 °C": 5.4, "300 °C": 4.6, "400 °C": 4.0}, "°C_at_which_the_ceiling_on_the_forward_rate_reaches_0.01_per_s": {"ωB97M-V": 230, "PBE0-D3(BJ)": 225, "r²SCAN-D4": 210, "ωB97M(2)": 325, "CCSD(T)": 285}, "°C_at_which_Ru(CH2CHCH2)2(cod) → Ru(CH2CHCH2)2 + cod_alone_would_split_1%_of_10_Pa_of_its_reactant_at_equilibrium": {"ωB97M-V": 325, "PBE0-D3(BJ)": 330, "r²SCAN-D4": 350, "ωB97M(2)": 450, "CCSD(T)": 400}}, "species": [{"species": "Ru(CH2CHCH2)2(cod)", "spin_in_ωB97M-V": "singlet", "spins_relaxed_in_DFT": ["singlet"], "in_PBE0-D3(BJ)": {"ligands": [{"ligand": "CH2CHCH2", "count": 2, "distances_Å": {"Ru–C": [2.168, 2.201, 2.249]}, "summed_bond_order": 1.2, "intrinsic_charge_e": -0.25}, {"ligand": "cod", "count": 1, "distances_Å": {"Ru–C": [2.189, 2.19, 2.194, 2.195]}, "summed_bond_order": 1.78, "intrinsic_charge_e": -0.29}], "centre's_charge_e": {"intrinsic": 0.79, "Bader": 0.73}, "dipole_moment_D": 0.2, "highest_filled_level_eV": -6.08, "orbital_gap_eV": 5.86, "zero_point_energy_kJ_per_mol": 861.6, "entropy_at_298_K_J_per_mol_K": 477, "atoms_Å": "Ru 0.000 0.000 0.000; C -1.172 -1.874 0.416; H -0.552 -2.705 0.108; H -1.638 -1.985 1.388; C -1.813 -1.063 -0.533; H -2.704 -0.524 -0.229; C -1.175 -0.687 -1.730; H -1.666 0.051 -2.354; H -0.563 -1.393 -2.277; C 0.023 2.153 -0.654; H 0.056 2.370 -1.715; H 0.776 2.651 -0.061; C -1.213 1.794 -0.095; H -2.063 1.677 -0.760; C -1.308 1.287 1.214; H -0.705 1.699 2.014; H -2.268 0.899 1.538; C 1.576 0.705 1.354; H 1.231 1.618 1.825; C 1.050 -0.490 1.859; H 0.341 -0.412 2.677; C 1.759 -1.814 1.773; H 2.561 -1.857 2.522; H 1.050 -2.598 2.043; C 2.312 -2.092 0.374; H 3.349 -1.759 0.295; H 2.338 -3.170 0.204; C 1.486 -1.445 -0.720; H 0.980 -2.153 -1.366; C 1.770 -0.191 -1.275; H 1.464 -0.024 -2.302; C 2.897 0.689 -0.808; H 3.853 0.309 -1.195; H 2.763 1.677 -1.253; C 2.945 0.822 0.714; H 3.616 0.077 1.147; H 3.376 1.790 0.979"}}, {"species": "Ru(CH2CHCH2)2", "spin_in_ωB97M-V": "singlet", "spins_relaxed_in_DFT": ["singlet", "triplet"], "other_low_spins'_electronic_energies_over_it_kJ_per_mol": {"triplet": {"ωB97M-V": 8.8, "PBE0-D3(BJ)": 2.8, "r²SCAN-D4": 5.2, "ωB97M(2)": 31.0}}, "in_PBE0-D3(BJ)": {"ligands": [{"ligand": "CH2CHCH2", "count": 2, "distances_Å": {"Ru–C": [2.047, 2.102, 2.161]}, "summed_bond_order": 1.71, "intrinsic_charge_e": -0.27}], "centre's_charge_e": {"intrinsic": 0.54, "Bader": 0.59}, "atoms_Å": "Ru 0.000 0.000 0.000; C -1.112 -0.673 -1.727; H -1.254 -1.714 -1.990; H -2.034 -0.096 -1.624; C 0.064 -0.004 -2.101; H 0.882 -0.541 -2.572; C 0.274 1.301 -1.557; H 1.229 1.790 -1.719; H -0.571 1.994 -1.514; C 1.701 -1.098 0.307; H 2.315 -1.425 -0.526; H 1.411 -1.908 0.982; C 1.911 0.207 0.852; H 2.597 0.899 0.373; C 0.986 0.659 1.806; H 0.592 -0.053 2.535; H 1.011 1.688 2.145"}}, {"species": "cod", "spin_in_ωB97M-V": "singlet", "in_PBE0-D3(BJ)": {"bond_lengths_Å": {"C–H": [1.09, 1.1], "C–C": [1.33, 1.5, 1.53]}, "atoms_Å": "C 0.000 0.000 0.000; H 0.542 -0.604 -0.724; C 0.739 0.800 0.763; H 1.810 0.787 0.573; C 0.301 1.754 1.836; H -0.476 1.320 2.462; H 1.148 1.934 2.502; C -0.153 3.109 1.292; H 0.690 3.571 0.765; H -0.362 3.780 2.135; C -1.325 3.129 0.363; H -1.431 4.064 -0.181; C -2.238 2.197 0.105; H -2.987 2.454 -0.639; C -2.364 0.813 0.674; H -3.401 0.489 0.560; H -2.170 0.803 1.745; C -1.480 -0.214 -0.034; H -1.699 -1.211 0.370; H -1.780 -0.263 -1.087"}}, {"species": "Ru(CH2CHCH2)(cod)", "spin_in_ωB97M-V": "doublet", "spins_relaxed_in_DFT": ["doublet"], "in_PBE0-D3(BJ)": {"ligands": [{"ligand": "CH2CHCH2", "count": 1, "distances_Å": {"Ru–C": [2.139, 2.18, 2.182]}, "summed_bond_order": 1.32, "intrinsic_charge_e": -0.41}, {"ligand": "cod", "count": 1, "distances_Å": {"Ru–C": [2.15, 2.157, 2.168, 2.178]}, "summed_bond_order": 1.9, "intrinsic_charge_e": -0.28}], "centre's_charge_e": {"intrinsic": 0.69, "Bader": 0.68}, "atoms_Å": "Ru 0.000 0.000 0.000; C -2.147 -0.164 -0.337; H -2.505 0.724 0.184; H -2.725 -1.062 -0.156; C -1.463 -0.022 -1.560; H -1.389 -0.905 -2.194; C -0.577 1.045 -1.827; H -0.006 1.034 -2.746; H -0.807 2.038 -1.445; C 1.741 1.182 0.438; H 1.778 1.996 -0.280; C 2.177 -0.076 0.016; H 2.451 -0.163 -1.033; C 2.741 -1.141 0.926; H 3.207 -0.676 1.796; H 3.543 -1.669 0.406; C 1.672 -2.152 1.362; H 1.608 -2.948 0.615; H 1.973 -2.642 2.298; C 0.306 -1.539 1.496; H -0.521 -2.238 1.398; C 0.032 -0.323 2.133; H -0.989 -0.173 2.474; C 1.081 0.533 2.812; H 1.873 -0.103 3.211; H 0.631 1.024 3.678; C 1.671 1.607 1.884; H 2.661 1.914 2.244; H 1.046 2.503 1.936"}}, {"species": "CH2CHCH2", "spin_in_ωB97M-V": "doublet", "in_PBE0-D3(BJ)": {"bond_lengths_Å": {"C–H": [1.08, 1.09], "C–C": [1.38]}, "atoms_Å": "C 0.000 0.000 0.000; H -0.491 -0.915 0.302; H 0.839 0.341 0.595; C -0.421 0.713 -1.101; H -1.267 0.323 -1.661; C 0.154 1.884 -1.545; H -0.220 2.401 -2.418; H 1.000 2.319 -1.027"}}, {"species": "RuH(CH2CHCH2)(cod)", "spin_in_ωB97M-V": "singlet", "spins_relaxed_in_DFT": ["singlet", "triplet"], "in_PBE0-D3(BJ)": {"ligands": [{"ligand": "CH2CHCH2", "count": 1, "distances_Å": {"Ru–C": [2.134, 2.16, 2.162]}, "summed_bond_order": 1.33, "intrinsic_charge_e": -0.38}, {"ligand": "cod", "count": 1, "distances_Å": {"Ru–C": [2.166, 2.183, 2.204, 2.224]}, "summed_bond_order": 1.75, "intrinsic_charge_e": -0.21}, {"ligand": "H", "count": 1, "distances_Å": {"Ru–H": [1.536]}, "summed_bond_order": 0.88, "intrinsic_charge_e": -0.01}], "centre's_charge_e": {"intrinsic": 0.6, "Bader": 0.64}, "atoms_Å": "Ru 0.000 0.000 0.000; C -2.025 0.273 0.706; H -2.093 1.362 0.696; H -2.444 -0.193 1.589; C -2.025 -0.430 -0.518; H -2.297 -1.481 -0.501; C -1.372 0.073 -1.667; H -1.308 -0.546 -2.553; H -1.405 1.144 -1.870; C 1.073 0.801 1.724; H 0.323 1.362 2.275; C 1.044 -0.581 1.852; H 0.288 -1.008 2.504; C 2.201 -1.490 1.548; H 2.926 -1.476 2.372; H 1.815 -2.510 1.500; C 2.906 -1.160 0.225; H 3.725 -0.460 0.393; H 3.371 -2.070 -0.162; C 1.974 -0.605 -0.827; H 1.768 -1.270 -1.658; C 1.742 0.746 -1.049; H 1.418 1.037 -2.045; C 2.303 1.871 -0.217; H 3.320 2.121 -0.549; H 1.703 2.764 -0.417; C 2.290 1.590 1.291; H 2.305 2.542 1.827; H 3.198 1.067 1.591; H 0.102 -1.533 -0.016"}}, {"species": "CH2CCH2", "spin_in_ωB97M-V": "singlet", "in_PBE0-D3(BJ)": {"bond_lengths_Å": {"C–H": [1.08], "C–C": [1.3]}, "atoms_Å": "C 0.000 0.000 0.000; H -0.101 0.753 0.773; H -0.840 -0.154 -0.668; C 1.090 -0.696 -0.121; C 2.181 -1.391 -0.241; H 2.994 -1.053 -0.872; H 2.307 -2.331 0.285"}}, {"species": "Ru(cod)", "spin_in_ωB97M-V": "singlet", "spins_relaxed_in_DFT": ["singlet", "triplet"], "in_PBE0-D3(BJ)": {"ligands": [{"ligand": "cod", "count": 1, "distances_Å": {"Ru–C": [2.021, 2.021, 2.037, 2.037]}, "summed_bond_order": 3.04, "intrinsic_charge_e": -0.33}], "centre's_charge_e": {"intrinsic": 0.33, "Bader": 0.4}, "atoms_Å": "Ru 0.000 0.000 0.000; C 2.023 0.123 -0.206; H 2.432 0.969 0.353; C 1.351 0.441 -1.436; H 1.302 1.505 -1.694; C 1.268 -0.483 -2.629; H 0.590 -0.023 -3.352; H 2.238 -0.576 -3.135; C 0.724 -1.862 -2.234; H 0.154 -2.287 -3.063; H 1.546 -2.559 -2.048; C -0.151 -1.771 -0.995; H -1.195 -2.059 -1.147; C 0.372 -1.959 0.331; H -0.330 -2.361 1.069; C 1.823 -2.238 0.647; H 1.934 -2.199 1.733; H 2.112 -3.253 0.345; C 2.748 -1.195 0.007; H 3.625 -1.040 0.639; H 3.130 -1.558 -0.951"}}, {"species": "CH2CHCH2CH2CHCH2", "spin_in_ωB97M-V": "singlet", "in_PBE0-D3(BJ)": {"bond_lengths_Å": {"C–H": [1.08, 1.09, 1.1], "C–C": [1.32, 1.49, 1.53]}, "atoms_Å": "C 0.000 0.000 0.000; H -0.006 -0.811 -0.721; H -0.392 0.954 -0.330; C 0.463 -0.175 1.229; H 0.452 0.666 1.921; C 1.029 -1.448 1.760; H 0.948 -2.232 1.002; H 0.444 -1.781 2.624; C 2.490 -1.299 2.198; H 3.076 -0.966 1.334; H 2.571 -0.514 2.956; C 3.056 -2.572 2.728; H 3.068 -3.412 2.037; C 3.519 -2.747 3.958; H 3.523 -1.936 4.679; H 3.912 -3.701 4.287"}}, {"species": "Ru(cyclo[CH2CH2CHCHCH2CHCHCH])(CH2CHCH2)", "spin_in_ωB97M-V": "singlet", "spins_relaxed_in_DFT": ["singlet"], "in_PBE0-D3(BJ)": {"ligands": [{"ligand": "CH2CHCH2", "count": 1, "distances_Å": {"Ru–C": [2.153, 2.166, 2.177]}, "summed_bond_order": 1.25, "intrinsic_charge_e": -0.33}, {"ligand": "cyclo[CH2CH2CHCHCH2CHCHCH]", "count": 1, "distances_Å": {"Ru–C": [2.072, 2.13, 2.187, 2.195, 2.26]}, "summed_bond_order": 2.37, "intrinsic_charge_e": -0.27}], "centre's_charge_e": {"intrinsic": 0.6, "Bader": 0.62}, "atoms_Å": "Ru 0.000 0.000 0.000; C 2.020 -0.792 -0.177; H 2.887 -0.315 0.266; H 2.087 -0.952 -1.252; C 1.243 -1.668 0.602; H 1.446 -1.777 1.663; C 0.032 -2.152 0.072; H -0.017 -2.369 -0.998; H -0.632 -2.747 0.687; C 0.759 1.907 0.569; H 1.811 2.069 0.360; C -0.152 2.211 -0.438; H 0.269 2.604 -1.359; C -1.662 2.250 -0.305; H -2.093 2.720 -1.189; H -2.019 2.820 0.553; C -2.022 0.786 -0.272; H -2.438 0.378 -1.190; C -2.025 -0.047 0.844; H -2.482 -1.020 0.687; C -1.941 0.361 2.291; H -2.916 0.720 2.645; H -1.721 -0.540 2.869; C -0.858 1.398 2.550; H -1.226 2.403 2.344; H -0.587 1.392 3.608; C 0.376 1.114 1.706; H 1.223 0.745 2.283"}}, {"species": "CH3CHCH2", "spin_in_ωB97M-V": "singlet", "in_PBE0-D3(BJ)": {"bond_lengths_Å": {"C–H": [1.08, 1.09], "C–C": [1.32, 1.49]}, "atoms_Å": "C 0.000 0.000 0.000; H 0.525 0.502 0.806; H -0.525 0.626 -0.711; C 0.003 -1.321 -0.107; H -0.538 -1.779 -0.932; C 0.697 -2.253 0.824; H 1.432 -2.864 0.292; H 1.212 -1.713 1.619; H -0.012 -2.948 1.284"}}], "relaxed_again_in_plane_waves": {"method": "From the same search, relaxed in rev-vdW-DF2 with the spin held, and with vibrations by finite differences. Its entropy is harmonic, at 1 bar, with softer modes raised to 50 cm⁻¹.", "species": [{"species": "Ru(CH2CHCH2)2(cod)", "in_rev-vdW-DF2": {"spin": "singlet", "entropy_at_298_K_J_per_mol_K": 481, "wavenumbers_cm⁻¹_(imaginary_as_negative)": "118 131 168 177 189 192 212 251 265 274 310 331 333 338 339 368 384 397 400 459 479 506 555 564 581 687 690 757 758 774 777 788 810 822 823 854 856 874 881 889 911 912 917 924 964 966 977 982 984 988 1000 1003 1005 1064 1084 1143 1168 1178 1198 1202 1208 1210 1221 1222 1235 1283 1286 1315 1316 1353 1354 1391 1395 1425 1431 1443 1452 1457 1464 1464 1471 1494 1494 2886 2887 2943 2949 2956 2958 2977 2984 3020 3021 3024 3024 3034 3036 3037 3037 3042 3042 3098 3099 3124 3124"}}]}, "notes_on_the_results": {"doubts": ["ωB97M-V's energy of Ru(CH2CHCH2)2(cod) → Ru(CH2CHCH2)2 + cod is 29 kJ/mol below CCSD(T)'s 273 (both electronic), so the main value is unsure.", "The energy of Ru(CH2CHCH2)2(cod) → Ru(CH2CHCH2)2 + cod by ωB97M(2) lies 37 kJ/mol outside the other functionals' 244 to 254 (all electronic). Either side may be wrong.", "ωB97M-V's energy of Ru(CH2CHCH2)2(cod) → Ru(CH2CHCH2)(cod) + CH2CHCH2 is 27 kJ/mol below CCSD(T)'s 294 (both electronic), so the main value is unsure.", "The energy of Ru(CH2CHCH2)2(cod) → Ru(CH2CHCH2)(cod) + CH2CHCH2 by ωB97M(2) lies 50 kJ/mol outside the other functionals' 241 to 267 (all electronic). Either side may be wrong.", "In ωB97M-V the triplet of Ru(CH2CHCH2)2 is only 9 kJ/mol higher, which is too little to be sure of its spin.", "The DFT code warned of CH2CHCH2 in CCSD(T) (reference not lowest), so that method's value is less sure."]}, "run_times": ["search over shapes, conformers and spins, with the learned potential OrbMol-v2, 4 runs (28 to 37 atoms): 156 to 236 s each on 16 vCPUs (AMD EPYC, Intel Xeon).", "rev-vdW-DF2 relaxations and vibrations in plane waves, in the DFT code (37 atoms): 1,367 s on 16 vCPUs (AMD EPYC).", "single points in four functionals in plane waves, in the DFT code, 9 runs (28 to 37 atoms): 86 to 178 s each on 16 vCPUs (AMD EPYC).", "PBE0-D3(BJ) relaxations and vibrations, in the DFT code, 4 runs (28 to 37 atoms): 427 to 699 s each on 16 vCPUs (AMD EPYC).", "single points in four functionals, with PBE0's charges and bond orders, in the DFT code, 8 runs (28 to 37 atoms): 344 to 570 s each on 16 vCPUs (AMD EPYC).", "survey of the ways to fall apart, with the learned potential OrbMol-v2 (37 atoms): 120 s on 16 vCPUs (AMD EPYC).", "PBE0 single points without and with spin–orbit coupling, in the DFT code, 5 runs (37 atoms): 34 to 50 s each on 16 vCPUs (AMD EPYC).", "CCSD(T) in a triple-zeta basis, and MP2 in a quadruple-zeta one, in the DFT code, 8 runs (28 to 37 atoms): 60 to 247 s each on one H200.", "search over shapes, conformers and spins, with the learned potential OrbMol-v2, 7 runs (7 to 21 atoms): 20 to 148 s each on 4 vCPUs (AMD EPYC, Intel Xeon).", "PBE0-D3(BJ) relaxations and vibrations, in the DFT code, 3 runs (17 to 21 atoms): 38 to 528 s each on 8 vCPUs (AMD EPYC).", "single points in four functionals, with PBE0's charges and bond orders, in the DFT code, 4 runs (17 to 21 atoms): 87 to 826 s each on 8 vCPUs (AMD EPYC).", "PBE0 single points without and with spin–orbit coupling, in the DFT code, 5 runs (7 to 17 atoms): 3 to 30 s each on 4 vCPUs (AMD EPYC).", "CCSD(T) in a triple-zeta basis, and MP2 in a quadruple-zeta one, in the DFT code, 3 runs (16 to 20 atoms): 54 to 376 s each on 16 vCPUs (AMD EPYC).", "single points in four functionals in plane waves, in the DFT code, 7 runs (7 to 21 atoms): 64 to 226 s each on 8 vCPUs (AMD EPYC).", "PBE0 single points without and with spin–orbit coupling, in the DFT code, 5 runs (20 to 30 atoms): 6 to 212 s each on 8 vCPUs (AMD EPYC).", "PBE0-D3(BJ) relaxations and vibrations, in the DFT code, 4 runs (7 to 16 atoms): 11 to 49 s each on 4 vCPUs (AMD EPYC).", "single points in four functionals, with PBE0's charges and bond orders, in the DFT code, 4 runs (7 to 16 atoms): 17 to 50 s each on 4 vCPUs (AMD EPYC).", "CCSD(T) in a triple-zeta basis, and MP2 in a quadruple-zeta one, in the DFT code, 3 runs (8 to 9 atoms): 7 to 22 s each on 8 vCPUs (AMD EPYC).", "search for a saddle point, with the learned potential OrbMol-v2, 6 runs (37 atoms): 524 to 1,026 s each on 16 vCPUs (AMD EPYC, Intel Xeon).", "CCSD(T) in a triple-zeta basis, and MP2 in a quadruple-zeta one, in the DFT code (7 atoms): 6 s on 4 vCPUs (AMD EPYC).", "PBE0-D3(BJ) saddle search and vibrations, in the DFT code, 3 runs (37 atoms): 1,273 to 2,163 s each on 16 vCPUs (AMD EPYC).", "ωB97M-V saddle search, relaxations and vibrations, in the DFT code (37 atoms): 81 s on one H200.", "CCSD(T) in a triple-zeta basis, and MP2 in a quadruple-zeta one, in the DFT code (21 atoms): 476 s on 32 vCPUs (AMD EPYC)."]}